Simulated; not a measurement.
{"formula": "Rb4P2Se9", "space_group": "C2/c", "property": "orbital make-up of the electronic states", "method": {"name": "r²SCAN+rVV10, with Löwdin's projections of the states", "program": "our DFT code", "known_error": "In our tests on 61 crystals, our DFT code and VASP agreed within 0.05 eV on a centre and 1 point on a share nine times in ten, but another choice of orbitals often changes a share by 10 to 60% of itself, and typically moves a centre by 0.1 eV, or by 0.3 for an early metal's d and 0.7 for a metal's p."}, "notes": ["Our DFT code projects the states on free atoms' orbitals, made orthogonal by Löwdin's method, and our own script averages over energy, so counts and shares are approximate.", "A shell's centre is the mean energy of the middle 80% of its filled states, over all its element's atoms, and its marks are the means around their 10% and 90% points. Its count includes its share of the bonds, so a formally empty shell has one too.", "Energies are from the valence-band top, and states are counted down to −17 eV. A shell may have gaps between its marks, so its centre is a mean and needn't be a level. Weight in a distant band can pull a mark far out, and the centre too.", "The shares of the highest filled and the lowest empty state are means over any states that are degenerate with them. Those within 0.3 eV can differ, since a flatter band nearby can outweigh that state.", "The rest of the states lies in shells that aren't named, such as most elements' outer s, or in no orbital, as between the atoms. Most metals' empty p shells aren't projected on, so their neighbours' counts and shares take in part of that weight.", "These states are calculated without spin–orbit coupling, which would split Rb 4p and Se 4p.", "The remaining notes are on the crystal's structure and ground state.", "The gap in r²SCAN+rVV10 is typically 20 to 30% too narrow, by our tests."], "structure": {"cell": {"a": 9.637, "b": 10.46, "c": 19.058, "beta": 93.27}, "sites": [["Rb", "8f", 0.0319, 0.2501, 0.4748], ["Rb", "8f", 0.1593, 0.0897, 0.8219], ["P", "8f", 0.2382, 0.0065, 0.617], ["Se", "4e", 0, 0.3992, 0.25], ["Se", "8f", 0.0237, 0.4796, 0.8535], ["Se", "8f", 0.1276, 0.1309, 0.1777], ["Se", "8f", 0.1806, 0.2009, 0.6423], ["Se", "8f", 0.2485, 0.4679, 0.9951]], "relaxed_in": "r²SCAN+rVV10", "starting_structure": "a calculated one from the Materials Project"}, "values": {"filled_shells": {"Rb 4p": {"electrons_per_atom": 6.0, "centre_eV": -10.36, "lower_mark_eV": -10.6, "upper_mark_eV": -10.1}, "P 3p": {"electrons_per_atom": 3.0, "centre_eV": null, "lower_mark_eV": null, "upper_mark_eV": -3.3}, "Se 4p": {"electrons_per_atom": 4.5, "centre_eV": -1.94, "lower_mark_eV": -5.7, "upper_mark_eV": -0.3}}, "shares_within_0.3_eV_of_the_valence_band_top_percent": {"Se 4p": 97, "the rest": 2}, "shares_within_0.3_eV_of_the_conduction_band_bottom_percent": {"Se 4p": 77, "P 3p": 3, "the rest": 20}, "shares_of_the_highest_filled_state_percent": {"Se 4p": 98, "the rest": 2}, "shares_of_the_lowest_empty_state_percent": {"Se 4p": 73, "P 3p": 2, "the rest": 24}}, "ground_state": {"method": "r²SCAN+rVV10", "program": "our DFT code", "energy_above_hull_meV_per_atom": 0, "magnetic_order": "none"}, "notes_on_the_results": {"notes": ["Part of P 3p lies far down, among the s bands, which pull its lower mark down to −12.5 eV, and can pull its centre too, which comes out at −6.23 eV, so neither is given as a value.", "The highest energy at which Rb 4p holds most of the states is −10.09 eV, and the next band begins 1.60 eV above that."]}, "run_times": {"this_property": ["Our DFT code, r²SCAN+rVV10 single point with density of states (30 atoms, 48 k-points, 192-point k-mesh for the density of states): 4.2 min on 16 vCPUs (AMD EPYC)."]}}